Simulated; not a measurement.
{"property": "adsorption energy beyond DFT", "adsorbate": "SiH4", "adsorbate_name": "silane", "adsorbate_formula": "H4Si", "surface": "bare β-Ga₂O₃(010)", "series": ["Adsorption of the hydrides of Si, P, S and Cl on bare β-Ga₂O₃(010), changing the element", "Adsorption of the chlorosilanes on bare β-Ga₂O₃(010), changing the number of Cl", "Adsorption of the methylsilanes on bare β-Ga₂O₃(010), changing the number of methyl groups", "Adsorption of the dimethylaminosilanes on bare β-Ga₂O₃(010), changing the number of amino groups", "Adsorption of the compounds SiX4 on bare β-Ga₂O₃(010), changing the ligands", "Adsorption of the compounds MH4 on bare β-Ga₂O₃(010), changing the central atom M", "Adsorption of SiH4 on bare oxides, changing the oxide", "Adsorption of SiH4 on β-Ga₂O₃(010), changing how the surface is ended"], "definition": "The energy of the slab with one adsorbate, less those of the relaxed clean slab and the free adsorbate, so that a negative one means binding. It has no zero-point, thermal or spin–orbit term.", "slab": "The slab was cut from the bulk crystal, with 6 planes, of which the lowest 2 are held. Its back is bare and relaxed. Its cell has 48 Ga and 72 O, and one adsorbate on one side, which is 0.73 per nm².", "structures": "A value beyond DFT is from single points on r²SCAN+rVV10's lattice and structures, and not at its own minimum. The structure with the adsorbate is the lowest found in which it stays whole, from poses that learned potentials proposed. Its Si is bonded to 2 O of the surface; 2 of its H are each bonded to 1 Ga of the surface.", "methods": {"RPA": "Exact exchange and the RPA's correlation on PBEsol's orbitals, with PAW, cutoffs of 570 eV for the orbitals and 200 eV for the response, and the DFT code's own corrections for that cutoff and for the mesh. It takes the whole slab, without spin, in a cell 20 Å high, with the Γ point, and the free adsorbate in a box. rSE adds renormalised single excitations.", "the functionals": "Plane-wave PAW DFT, with a dipole correction and Gaussian smearing of 0.01 eV, extrapolated to none. r²SCAN+rVV10 relaxed the slabs at a cutoff of 570 eV with the Γ point. rev-vdW-DF2, RPBE-D3, HSE06-D3 and ωB97M-V are self-consistent single points on those structures, at 510 eV (570 for ωB97M-V). D3 is the dftd3 library's, with zero damping for RPBE and Becke–Johnson damping for HSE06. The free adsorbate is in a box, at Γ. The DFT code's cutoffs are the middle of a smooth edge, and its single points have its search for lower electronic states. The slab's runs have no spin, and that with the adsorbate was tested for a magnetic state."}, "known_errors": {"beyond DFT": "This sort of face and adsorbate is unchecked against measurements. Against 25 measured energies of small molecules on bare MgO, TiO₂ and ZnO, RPA+rSE erred by 0.15 eV (24%) on average, nearly all by binding too strongly, which met our marks; RPA erred by 0.09 eV (15%) on average, which met our marks; r²SCAN+rVV10 erred by 0.12 eV (20%) in the same cases. In 76 adsorptions on covalent faces, mostly weak ones (with a median of 0.4 eV), correcting a cluster to CCSD(T) moved RPA+rSE by 0.03 eV (6%) on average, and the RPA alone lay 0.09 eV (17%) from the result. In tests of convergence alone, a finer mesh or a higher response cutoff moved the RPA by 0.01 eV (1%) on average.", "the functionals": "Against 25 measured energies of small molecules on bare MgO, TiO₂ and ZnO, r²SCAN+rVV10 passed our check. It missed them by 0.12 eV on average (20% of their mean), always binding too strongly, and changes between like cases by 0.08 eV (23%). The other methods' errors in the energies were 9% in rev-vdW-DF2, 17% in RPBE-D3, 24% in HSE06-D3 and 19% in ωB97M-V. None of those adsorbates had Si, so this case counts as unchecked. In 76 adsorptions of molecules on silicon and, less often, its oxide and nitride, mostly weak ones, the mean differences from our values corrected to CCSD(T) were 8% (0.05 eV) for r²SCAN+rVV10, 10% for rev-vdW-DF2, 12% for ωB97M-V, 15% for RPBE-D3 and 17% for HSE06-D3. In 70 random cases, two searches that were at least as thorough as this one differed by over 0.05 eV in five (by up to 1.2 eV, or about 50%), and in a sixth only one of them found a minimum with the molecule whole. So a lower structure is missed in a few per cent or more. In 25 cases, 1.3 to 2 times the area moved the energy by 0.02 eV on average (1%), and 0.19 at most. In 27 cases on nine crystalline faces, a slab half as thick again moved it by 0.01 eV on average (1%) and 0.08 at most, but on rutile TiO₂(110) the thickness moved it by up to 0.3 eV (12%)."}, "notes": ["The energies here count from a higher, metastable form.", "In r²SCAN+rVV10 the search also met a lower product of a reaction, so the whole adsorbate is at best metastable."], "doubts": ["Some of these results are doubtful; see the notes after them."], "adsorption_energy_eV": {"RPA+rSE": -1.21, "RPA": -1.07, "r²SCAN+rVV10": -1.54, "rev-vdW-DF2": -1.18, "RPBE-D3": -0.95, "HSE06-D3": -1.6, "ωB97M-V": -1.42}, "agreement": "All the methods agree on the sign.", "parts_of_RPA+rSE_eV": {"without_correlation": -0.2, "RPA_correlation": -0.87, "single_excitations": -0.14}, "structure": {"about": "In Å, from the slab's nearest atom, with z along the outward normal.", "cell_ang": [[11.595, 0.0, 0.0], [-2.913, 11.854, 0.0], [0.0, 0.0, 25.0]], "adsorbate": ["Si 1.30 1.93 1.47", "H 1.67 3.65 1.41", "H 2.35 1.52 2.46", "H 0.92 0.20 1.41", "H 0.24 2.34 2.46"], "nearest_atoms_of_the_slab": ["Ga 0.00 0.00 0.00", "Ga 2.59 3.85 0.00", "O 0.03 1.94 0.16", "O 2.57 1.92 0.16", "O 2.81 5.76 0.15", "O -0.22 -1.91 0.15", "O 1.39 3.98 -1.47", "O 1.20 -0.13 -1.47", "Ga 1.24 6.55 -0.09", "Ga 1.36 -2.70 -0.09", "Ga -0.14 2.99 -1.31", "O -0.36 5.99 0.25", "Ga 2.73 0.86 -1.31", "O 2.95 -2.14 0.25", "O -1.45 -0.12 -1.29", "O 4.05 3.97 -1.29", "O -2.96 2.00 0.27", "O 5.55 1.85 0.27"]}, "notes_on_the_results": {"doubts": ["It counts as whole, but has 2 Si–H bonds stretched by over 18%, and so has gone part of the way to a reaction."]}, "run_times": ["the RPA on PBEsol's orbitals, in the DFT code, 2 runs (120 to 125 atoms): 54 to 60 s each on one H200.", "the RPA on PBEsol's orbitals, for the free adsorbate, in the DFT code (5 atoms): 13 s on one H200."]}